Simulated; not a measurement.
{"formula": "K2InSn2Cl7", "space_group": "Imm2", "property": "spin–orbit splittings at the band edges", "method": {"name": "r²SCAN with spin–orbit coupling", "program": "dft", "known_error": "In our tests on 11 semiconductors with no atom heavier than tellurium, r²SCAN's split-off energies were typically 5% under the measured ones (in Carrier and Wei, arXiv:cond-mat/0403409), while its gaps are usually too narrow, and its spin splittings have had only one test against measurement (Sakano et al., arXiv:1205.3005)."}, "notes": ["The bands, and so the gap, were made self-consistent with spin–orbit coupling, with no atom moved.", "Coordinates of k are in the reciprocal axes of the conventional cell.", "The remaining notes are on the crystal's structure and ground state.", "The gap of a halide in r²SCAN+rVV10 is typically 25 to 35% too narrow, by our tests.", "With spin–orbit coupling a gap in r²SCAN+rVV10 is usually too narrow, so it needn't be nearer the real one than the gap without."], "caution": "The crystal's structure or ground state is in some doubt; see the notes after the results.", "values": {"r²SCAN_gap_without_the_coupling_eV": 2.45, "r²SCAN_gap_with_the_coupling_eV": 2.34, "valence_top_at": "zone-boundary point k = (0.5, 0.5, 0.5)", "conduction_bottom_at": "zone-boundary point k = (0.5, 0.5, 0.5)", "valence_spin_splitting_meV": 2, "conduction_spin_splitting_meV": 30}, "structure": {"cell": {"a": 5.576, "b": 23.839, "c": 6.042}, "sites": [["K", "4d", 0, 0.2817, 0], ["In", "2a", 0, 0, 0.4253], ["Sn", "4d", 0, 0.3891, 0.5659], ["Cl", "2b", 0, 0.5, 0.6634], ["Cl", "4d", 0, 0.1006, 0.0919], ["Cl", "4d", 0, 0.2673, 0.4937], ["Cl", "4d", 0, 0.4064, 0.1593]], "relaxed_in": "r²SCAN+rVV10", "starting_structure": "a calculated one from the Alexandria database"}, "ground_state": {"method": "r²SCAN+rVV10", "program": "dft", "energy_above_hull_meV_per_atom": 119, "magnetic_order": "none"}, "notes_on_the_results": {"notes": ["Without the coupling, neither edge is a threefold level that lies clear of the other bands, so no split-off energy is given.", "Spins at the valence edge: the band's two branches lie 1.8 meV apart. The edge is a valley away from the k-points at which time reversal makes them meet, so it has no linear coefficient. Of such points the band comes nearest to the edge at the zone-boundary point k = (0.5, 0, 0.5), 0.9 meV lower, near which its branches part by 2αk, with α of 0.28 eV Å along [1 0 0] and next to nothing across it.", "Spins at the conduction edge: the band's two branches lie 30 meV apart, with their spins along [0 0 1]. The edge is a valley away from the k-points at which time reversal makes them meet, so it has no linear coefficient. Of such points the band comes nearest to the edge at the zone-boundary point k = (0.5, 0, 0.5), 15 meV higher, near which its branches part by 2αk, with α of 0.66 eV Å roughly along [1 0 0], 0.18 along [0 1 0], and next to nothing at right angles to both.", "The remaining notes are on the crystal's structure and ground state.", "The crystal's relaxation moved far from the starting structure."]}, "run_times": {"this_property": ["r²SCAN single point, 2 runs (12 atoms): 7 s (25 k-points) and 12 s (100 k-points) on 4 vCPUs (AMD EPYC).", "r²SCAN single point with band energies (12 atoms, 25 k-points, bands at 49 k-points): 6 s on 16 vCPUs (AMD EPYC).", "r²SCAN single point with band energies (12 atoms, 25 k-points, bands at 11 k-points): 8 s on 4 vCPUs (AMD EPYC).", "r²SCAN+SOC single point with band energies (12 atoms, 25 k-points, with a search for the band edges over many further k-points): 24 s on 16 vCPUs (AMD EPYC).", "Together these used 9.8 vCPU-minutes."]}}